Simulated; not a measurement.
{"formula": "Ar", "space_group": "Fm-3m", "property": "band gap", "method": {"name": "HSE06, without phonons or spin–orbit coupling, but for the values that name the coupling", "program": "dft", "known_error": "In our tests on crystals of molecules or rare-gas atoms, HSE06's gap was 2 to 4.6 eV narrower than our G₀W₀'s and 3.8 narrower than one measured band gap, though 0.3 above one edge of absorption."}, "structure": {"cell": {"a": 5.184}, "sites": [["Ar", "4a", 0, 0, 0]], "relaxed_in": "r²SCAN+rVV10", "starting_structure": "a measured one from the Crystallography Open Database"}, "values": {"band_gap_eV": 10.41, "gap_type": "direct", "valence_top_at": "Γ", "conduction_bottom_at": "Γ", "least_direct_gap_eV": 10.41, "band_gap_with_spin_orbit_eV": 10.35}, "measured": ["The measured band gap is 14.16 eV, at an unstated temperature, from a fit to exciton levels, taken here to be of the form with space group Fm-3m (assessed by Galamić-Mulaomerović and Patterson, arXiv:cond-mat/0412584, 2004).", "A measured gap includes the effects of vibrations and of spin–orbit coupling, which usually narrow it, and an optical one is lower again by the exciton's binding. Where the gap is indirect, a value that isn't said to be direct or indirect may be the lowest direct gap.", "Measured: band gap 14.2 eV (fcc).", "Measured: band gap 14.16 eV (solid, 4.2 K, exciton absorption series limit).", "Measured: band gap 14.15 eV.", "Measured: band gap 13.85 eV (solid, exciton series limit, solidified gas, electron energy loss).", "Measured: band gap 14.19 eV (fcc).", "Measured: optical gap 12.06 eV (n=1 exciton in vacuum-ultraviolet absorption)."], "ground_state": {"method": "r²SCAN+rVV10", "program": "dft", "energy_above_hull_meV_per_atom": 0, "band_gap_eV": 9.52, "magnetic_order": "none"}, "notes_on_the_results": {"notes": ["The gap with spin–orbit coupling is HSE06's, less the 0.06 eV that the coupling takes from the gap in r²SCAN on this structure."]}, "run_times": {"this_property": ["HSE06 single point with band energies (1 atom, 5×5×5 k-mesh, bands at 2 k-points): 4 s on 16 vCPUs (AMD EPYC).", "r²SCAN single point, 2 runs (1 atom): 4 s (7×7×7 k-mesh) and 4 s (10×10×10 k-mesh) on 4 vCPUs (AMD EPYC).", "r²SCAN single point with band energies, 2 runs (1 atom, 7×7×7 k-mesh): 4 s (bands at 68 k-points) and 4 s (bands at 2 k-points) on 4 vCPUs (AMD EPYC).", "r²SCAN+SOC single point with band energies (1 atom, 7×7×7 k-mesh, with a search for the band edges over many further k-points): 4 s on 4 vCPUs (AMD EPYC).", "Together these used 2.4 vCPU-minutes.", "Of these, the runs added for a study of the band edges with spin–orbit coupling (methods run: r²SCAN, r²SCAN+SOC) used 80 vCPU-seconds.", "A calculation may also rest on runs that weren't added for it."]}}